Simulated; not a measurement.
{"formula": "ZnBeTe2", "space_group": "Pmn2_1", "property": "point defect", "of": {"defect": "interstitial H"}, "method": {"name": "DD-RSH-CAM supercell at one k-point, with the atoms held where r²SCAN+rVV10 left them after a search in PBEsol, and corrected for its size", "program": "VASP 6.6.1, with our DFT code for the band gap and the permittivities, and pydefect 0.10.1 for the correction", "known_error": "Hydrogen's levels were 0.13 eV from measured ones on average in eight semiconductors."}, "notes": ["Charges from +1 to −1 were calculated, in a supercell of 48 atoms whose images lie 9.9 Å apart. There, at one mean-value k-point, away from Γ, VASP relaxed twelve defect structures with PBEsol, and then, with r²SCAN+rVV10, the best at each charge that the defect held. A relaxation stops, often at its first step in the second functional, once it is predicted to gain under 4 meV more in the first or 8 meV in the second, and that gain is counted. One that runs out of steps may have up to 50 meV left. The size correction (after Kumagai and Oba) uses a static permittivity of 9.0 to 9.3 by axis.", "VASP then ran DD-RSH-CAM on four of the defect's structures and on the perfect cell, with the atoms held. Those are the states that were stable in r²SCAN or might become so, and the hybrid hasn't tested any other charge. The valence-band top is the perfect cell's highest level, moved by r²SCAN's step from its k-point to the true top, and the gap of 2.9 eV is DD-RSH-CAM's by our DFT code. These values leave out spin–orbit coupling, which narrows the ground state's gap by 0.25 eV. DD-RSH-CAM's share of exact exchange falls from 100% at short range to 14% at long range, which is the inverse of the crystal's electronic permittivity, and is half way between at 0.4 Å.", "Only its likeliest places were calculated, so a lower one may have been missed. Only the nearest neighbours are listed, so longer bonds may be left out.", "The remaining notes are on the crystal's structure and ground state.", "The gap in r²SCAN+rVV10 is typically 20 to 30% too narrow, by our tests.", "With spin–orbit coupling a gap in r²SCAN+rVV10 is usually too narrow, so it needn't be nearer the real one than the gap without."], "caution": "Some of these results are doubtful; see the notes after them.", "structure": {"cell": {"a": 4.121, "b": 7.19, "c": 6.796}, "sites": [["Zn", "2a", 0, 0.0901, 0], ["Be", "2a", 0, 0.4222, 0.4972], ["Te", "2a", 0, 0.1013, 0.3837], ["Te", "2a", 0, 0.4316, 0.8623]], "relaxed_in": "r²SCAN+rVV10", "starting_structure": "a calculated one from the Alexandria database"}, "values": {"host_band_gap_eV": 2.87, "stable_charges": [1, -1], "transition_levels": [{"charges": "+1/-1", "above_valence_band_eV": 0.6, "below_conduction_band_eV": 2.27}]}, "ground_state": {"method": "r²SCAN+rVV10", "program": "our DFT code", "energy_above_hull_meV_per_atom": 24, "magnetic_order": "none"}, "notes_on_the_results": {"notes": ["As the Fermi level rises through the gap, the defect's charge goes from +1 to −1. (+1/−1) lies 0.60 eV above the valence-band top and 2.27 eV below the conduction-band bottom. It takes more than one electron at once (negative U), and there the charge 0 lies 0.41 eV higher.", "Counting from the valence-band top, the study from r²SCAN+rVV10's energies, in HSE06's gap of 2.6 eV, has (+1/−1) at 0.43 eV. That puts (+1/−1) 2.14 eV below HSE06's conduction-band bottom.", "At a charge of +1, it has 1 Te at 1.71 Å and 1 Zn at 1.91 Å. At a charge of −1, it has 2 Be at 1.44 Å, and 2 Be atoms have moved 1.1 Å towards it.", "At a charge of +1, DD-RSH-CAM leaves a force of 0.7 eV/Å, net of any in the perfect cell, on an atom, so that state might gain up to some tenths of an eV by relaxing."]}, "run_times": {"this_property": ["Our DFT code, r²SCAN DFPT permittivity and Born charges with their ground state (8 atoms, 72 k-points, further k-points of its own for the field's response): 33 s on 16 vCPUs (AMD EPYC).", "Our DFT code, RPA@r²SCAN dielectric matrix at one q-point with its ground state (8 atoms, 2 k-points, 840 empty bands, 150 eV screening cutoff): 15 s on 16 vCPUs (AMD EPYC).", "Our DFT code, DD-RSH-CAM single point (8 atoms, 54 k-points): 39 s on 16 vCPUs (AMD EPYC).", "Our DFT code, DD-RSH-CAM's screened stand-in single point with band energies (8 atoms, 54 k-points, bands at 3 k-points): 54 s on 16 vCPUs (AMD EPYC).", "Our DFT code, r²SCAN single point, 2 runs (8 atoms): 4 s (54 k-points) and 10 s (180 k-points) on 4 vCPUs (AMD EPYC).", "Our DFT code, r²SCAN single point with band energies, 4 runs (8 atoms, 54 k-points): from 6 s (bands at 7 k-points) to 14 s (bands at 78 k-points) on 4 vCPUs (AMD EPYC), summing to 34 s.", "Our DFT code, HSE06 single point with band energies (8 atoms, 54 k-points, bands at 3 k-points): 48 s on 16 vCPUs (AMD EPYC).", "Our DFT code, r²SCAN single point with band energies (8 atoms, 108 k-points, bands at 4 k-points): 16 s on 4 vCPUs (AMD EPYC).", "Our DFT code, r²SCAN DFPT Γ-point phonons, permittivity and Born charges with their ground state (8 atoms, 72 k-points, further k-points of its own for the field's response): 38 s on 16 vCPUs (AMD EPYC).", "pydefect, finite-size charge corrections, 21 runs: 2 to 4 s each on 4 vCPUs, summing to 46 s.", "Its runs, timed or not, include those on the perfect crystal, and the semilocal search for the defect's structures."]}}